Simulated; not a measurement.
{"formula": "C8H12O8Si", "space_group": "P-42_1c", "property": "effective masses", "method": {"name": "r²SCAN+rVV10 without spin–orbit coupling or phonons, as the bare bands' conductivity masses, averaged over each edge's carriers at 300 K", "program": "The DFT code and BoltzTraP2 26.3.1"}, "notes": ["A carrier's mass is the harmonic mean over directions.", "The distance to the next band is the least at one k-point, among the states within 0.1 eV of the edge.", "The remaining notes are on the crystal's structure and ground state.", "In a crystal of molecules, the gap in r²SCAN+rVV10 was typically 35 to 45% narrower than by G₀W₀ in our tests."], "caution": "Some of these results are doubtful; see the notes after them.", "values": {"electron_mass_mₑ": 2.6, "electron_masses_by_direction_mₑ": {"in the ab plane": 3.3, "along c": 1.9}, "electron_density_of_states_mass_mₑ": 4.0, "effective_density_of_conduction_states_at_300_K_per_cm3": 2e+20, "conduction_bottom_at": "M", "distance_to_the_next_conduction_band_eV": 0.0, "hole_mass_mₑ": 7.5, "hole_masses_by_direction_mₑ": {"in the ab plane": 18, "along c": 3.5}, "hole_density_of_states_mass_mₑ": 11, "effective_density_of_valence_states_at_300_K_per_cm3": 9.7e+20, "valence_top_at": "M", "distance_to_the_next_valence_band_eV": 0.0}, "structure": {"cell": {"a": 7.034, "c": 11.098}, "sites": [["H", "8e", 0.0679, 0.2147, 0.3482], ["H", "8e", 0.087, 0.6521, 0.2501], ["H", "8e", 0.1211, 0.1531, 0.7003], ["Si", "2a", 0, 0, 0], ["C", "8e", 0.0782, 0.7492, 0.3264], ["C", "8e", 0.1716, 0.6761, 0.9343], ["O", "8e", 0.0849, 0.8433, 0.9048], ["O", "8e", 0.1224, 0.681, 0.5373]], "relaxed_in": "r²SCAN+rVV10", "starting_structure": "a measured one from the Crystallography Open Database"}, "ground_state": {"method": "r²SCAN+rVV10", "program": "dft", "energy_above_hull_meV_per_atom": 179, "magnetic_order": "none"}, "notes_on_the_results": {"notes": ["Two bands meet at the conduction bottom, to within 5 meV.", "Two bands meet at the valence top, to within 5 meV.", "The remaining notes are on the crystal's structure and ground state.", "Its volume ends 8% smaller than in the measured structure from which it began. The calculation leaves out thermal and zero-point expansion."], "on_the_method": {"known_error": "We have no test on crystals of molecules or on bands as narrow as its holes', whose masses depend strongly on the functional, and whose real carriers often hop as small polarons."}}, "run_times": {"this_property": ["r²SCAN+rVV10 single point with band energies, 5 runs (58 atoms, 16 k-points): from 18 s (bands at 18 k-points) to 93 s (bands at 320 k-points) on 16 vCPUs, summing to 4.7 min.", "BoltzTraP2, band interpolation and Boltzmann transport (58 atoms, 12 bands, 199 irreducible k-points): 4 s on 4 vCPUs (AMD EPYC).", "Together these used 75 vCPU-minutes."]}}